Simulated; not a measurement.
{"formula": "Fe3Co4", "space_group": "Cm", "property": "orbital make-up of the electronic states", "method": {"name": "r²SCAN, with Löwdin's projections of the states", "program": "our DFT code", "known_error": "In our tests on 61 crystals, our DFT code and VASP agreed within 0.05 eV on a centre and 1 point on a share nine times in ten, but another choice of orbitals often changes a share by 10 to 60% of itself, and typically moves a centre by 0.1 eV, or by 0.3 for an early metal's d and 0.7 for a metal's p."}, "notes": ["Our DFT code projects the states on free atoms' orbitals, made orthogonal by Löwdin's method, and our own script averages over energy, so counts and shares are approximate.", "A shell's centre is the mean energy of the middle 80% of its filled states, over all its element's atoms, and its marks are the means around their 10% and 90% points. Its count includes its share of the bonds, so a formally empty shell has one too.", "Energies are from the Fermi level, and states are counted down to −12 eV. A shell may have gaps between its marks, so its centre is a mean and needn't be a level. Weight in a distant band can pull a mark far out, and the centre too.", "Densities of states are of both spins, and are converged to about 5%, except beside narrow peaks and in dips. Those at the Fermi level are averaged over about 0.1 eV, so beside a steep edge they take in its tail.", "The rest of the states lies in shells that aren't named, such as most elements' outer s, or in no orbital, as between the atoms. Most metals' empty p shells aren't projected on, so their neighbours' counts and shares take in part of that weight.", "The remaining notes are on the crystal's structure and ground state.", "r²SCAN puts the magnetic metals Cr, Fe and Co too low in energy beside many of their compounds, so one that has been made can seem unstable, most of all where that element is among its competing phases.", "r²SCAN can give a metal moments that are too large, or that the real one lacks, and can choose the wrong order."], "caution": "The crystal's structure or ground state is in some doubt; see the notes after the results.", "values": {"filled_shells": {"Fe 3d": {"electrons_per_atom": 6.7, "centre_eV": -3.09, "lower_mark_eV": -5.2, "upper_mark_eV": -1.3}, "Co 3d": {"electrons_per_atom": 7.7, "centre_eV": -3.16, "lower_mark_eV": -5.2, "upper_mark_eV": -1.5}}, "states_at_the_fermi_level_per_eV_per_atom": 0.64, "mean_states_per_eV_per_atom_in_ranges_from_the_fermi_level": {"−1.5 to 0 eV": 0.57, "−0.3 to 0 eV": 0.52, "0 to 0.3 eV": 0.75, "0 to 1.5 eV": 1.02}, "shares_at_the_fermi_level_percent": {"Co 3d": 55, "Fe 3d": 30, "the rest": 15}, "states_at_the_fermi_level_per_eV_per_atom_of_its_element": {"Fe 3d": 0.45, "Co 3d": 0.62}}, "structure": {"cell": {"a": 8.473, "b": 3.994, "c": 4.707, "beta": 95.65}, "sites": [["Fe", "2a", 0, 0, 0], ["Fe", "2a", 0.1413, 0, 0.5627], ["Fe", "2a", 0.4293, 0, 0.7048], ["Co", "2a", 0.2853, 0, 0.1353], ["Co", "2a", 0.5721, 0, 0.2774], ["Co", "2a", 0.7133, 0, 0.8499], ["Co", "2a", 0.8566, 0, 0.4204]], "relaxed_in": "r²SCAN", "starting_structure": "a calculated one from the Alexandria database"}, "ground_state": {"method": "r²SCAN", "program": "our DFT code", "energy_above_hull_meV_per_atom": 71, "magnetic_order": "ferromagnetic"}, "notes_on_the_results": {"notes": ["Within 1.5 eV of the Fermi level the density of states, per eV and atom and averaged over about 0.1 eV, is highest (1.44) at the lower end of that range. Within 1.5 eV of the Fermi level it is lowest (0.34) at −0.75 eV.", "The remaining notes are on the crystal's structure and ground state.", "The crystal lies 71 meV per atom above another structure of this formula, one from Alexandria in space group I4/mmm."]}, "run_times": {"this_property": ["Our DFT code, r²SCAN single point with density of states (7 atoms, 800 k-points, 4,536-point k-mesh for the density of states, spin-polarised): 4.2 min on 16 vCPUs (Intel Xeon)."]}}